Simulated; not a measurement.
{"material": "amorphous Si₈₂Ti₁₂Na₆ oxide", "family": "silicate glasses and oxynitrides", "design": {"base": "Si", "second": "Ti", "second_percent": 12, "third": "Na", "third_percent": 6, "fourth": null, "fourth_percent": 0, "nitrogen": 0}, "nominal_atomic_percent": {"Na": 2.06, "O": 65.64, "Si": 28.18, "Ti": 4.12}, "method": "One cell of this glass, which learned potentials quenched from the melt and DFT then relaxed. One cell's values scatter about the glass's. Springs kept the hot anions from pairing. So fast a quench leaves more disorder than a real glass has, and the composition may really crystallise or unmix. VASP then calculated the cells in r²SCAN+rVV10 at one k-point, without spin. A cell counts as relaxed if no force is over 0.15 eV/Å. A learned potential proposes how the ions follow a strain or a field, and directions in which it slides are pinned. That can leave one cell's modulus a fifth too high. The moduli are Voigt's averages, an upper bound. Neighbours are counted within 1.32 times the cation's usual distance to its three nearest anions, and their means are over the cations. The mean bond length averages each kind of bond's median. The formation energy is from the elements' crystals and molecules, whose runs had their own cutoff and k-meshes, with no correction. The electrons' responses are plain r²SCAN's. The spectrum is of independent electrons on a finer mesh, with the empty bands raised by HSE06's shift. Tauc's line is fitted where α is 30,000 to 100,000 per cm, and no gap is given where it ends well below the cells' lowest transitions. The index is at 633 nm, from ε∞ in a finite field, with that spectrum's dispersion.", "check_against_measurements": {"summary": "Against measurements on dense films and bulk glasses of oxides and oxynitrides, this method's mean error, and its root-mean-square error in a change, were: density 1% low and 5% (45 cases); Young's modulus 18% low and 21% (29 cases); index 1% high and 3% (34 cases); dielectric constant κ 3% low and 37% (76 cases); Tauc gap 13% low and 23% (31 cases, and 1 with no value). Over amorphous materials of all sorts, they were 1% high and 2% for 50 bond lengths, and 1% high and 13% for 53 coordination numbers. No formation energy or thermal conductivity was compared.", "properties": {"density": {"bar": "met", "least_change_taken_as_resolved": "12%"}, "Young's modulus": {"bar": "missed, with an error in a change of 21% (23% among films), against a bar of 11% and 64% for predicting no change", "least_change_taken_as_resolved": "26%"}, "refractive index": {"bar": "missed, with an error in a change of 4.1% among films, against a bar of 3.5% and 19% for predicting no change", "least_change_taken_as_resolved": "7%"}, "dielectric constant κ": {"bar": "missed, with an error in a change of 37% (45% among films), against a bar of 15% and 90% for predicting no change", "least_change_taken_as_resolved": "45%"}, "Tauc gap": {"bar": "missed, with an error in a change of 23%, against a bar of 9% and 39% for predicting no change", "least_change_taken_as_resolved": "26%"}, "mean bond length": {"bar": "missed, with an error in a change of 2.7% among films, against a bar of 2% and 22% for predicting no change", "least_change_taken_as_resolved": "4%"}, "mean coordination number": {"bar": "missed, with an error in a change of 13% (15% among films), against a bar of 10% and 69% for predicting no change", "least_change_taken_as_resolved": "17%"}}}, "atoms_in_the_cell": {"Na": 2, "O": 65, "Si": 28, "Ti": 4}, "density_g_per_cm3": 2.416, "youngs_modulus_gpa": 57.456, "mean_coordination": 4.118, "mean_bond_length_angstrom": 1.708, "formation_energy_ev_per_atom": -2.958, "bulk_modulus_gpa": 36.891, "shear_modulus_gpa": 23.16, "failures": [], "structure_from_the_learned_potential": {"cubic_cell_side_angstrom": 11.272, "positions_angstrom": {"Na": [[7.562, 4.688, 4.848], [5.052, 2.349, 10.988]], "O": [[1.448, 1.309, 2.14], [9.782, 3.053, 8.795], [7.619, 8.129, 0.351], [10.519, 1.069, 7.207], [2.236, 8.715, 5.184], [10.694, 5.319, 2.005], [8.555, 1.369, 10.441], [3.797, 2.254, 5.187], [6.098, 4.023, 0.776], [8.028, 0.586, 7.955], [8.814, 11.231, 5.514], [5.51, 4.184, 6.349], [10.478, 3.501, 6.304], [3.47, 8.381, 1.398], [2.047, 8.566, 7.711], [1.396, 1.267, 4.726], [6.037, 0.772, 9.56], [6.428, 5.846, 10.114], [5.043, 8.702, 6.329], [3.594, 5.929, 5.882], [9.126, 7.206, 2.672], [10.088, 5.319, 4.495], [3.096, 3.818, 10.576], [10.141, 3.304, 0.196], [1.483, 5.986, 7.558], [3.542, 0.051, 3.711], [10.478, 0.723, 3.264], [3.608, 1.443, 9.244], [3.144, 3.788, 7.229], [4.383, 10.427, 8.109], [5.134, 1.772, 7.319], [6.736, 8.971, 4.404], [0.223, 5.495, 10.829], [7.862, 3.811, 10.216], [5.016, 6.297, 8.014], [8.769, 7.956, 9.073], [1.564, 1.534, 10.853], [6.023, 4.416, 3.445], [10.64, 7.585, 7.13], [0.98, 2.748, 8.244], [2.934, 11.163, 6.231], [5.671, 9.8, 2.1], [6.278, 6.57, 5.678], [1.091, 7.969, 0.58], [6.222, 8.301, 9.353], [0.428, 7.614, 9.412], [3.854, 0.943, 1.069], [8.406, 10.087, 2.824], [6.33, 0.372, 3.494], [10.92, 9.477, 4.629], [5.099, 6.248, 1.629], [9.978, 7.485, 0.189], [7.866, 10.214, 10.085], [0.409, 7.2, 3.704], [9.745, 9.92, 7.631], [2.009, 10.453, 0.538], [4.19, 7.112, 10.461], [11.256, 3.129, 3.702], [1.274, 3.753, 1.18], [1.432, 9.4, 2.778], [2.658, 5.934, 0.872], [7.941, 8.291, 6.604], [8.166, 5.634, 0.848], [1.358, 4.634, 5.34], [3.847, 3.875, 1.89]], "Si": [[0.861, 7.472, 7.878], [2.225, 0.75, 0.846], [11.16, 4.444, 0.747], [2.939, 0.871, 4.979], [7.623, 0.413, 9.513], [2.354, 5.092, 6.528], [10.783, 2.599, 7.623], [6.843, 10.071, 3.227], [1.01, 8.674, 4.168], [8.698, 7.145, 1.075], [0.532, 1.625, 3.415], [9.272, 0.066, 7.059], [7.13, 4.872, 11.154], [6.492, 8.211, 5.804], [2.73, 4.33, 0.817], [3.913, 6.957, 0.785], [9.267, 8.381, 7.575], [5.099, 5.78, 6.474], [0.15, 7.121, 10.885], [11.14, 4.134, 4.969], [1.993, 9.047, 1.323], [4.788, 0.639, 8.459], [5.3, 4.656, 2.114], [4.416, 2.967, 6.507], [10.411, 6.33, 3.23], [7.644, 8.629, 10.057], [9.149, 2.867, 10.253], [5.422, 6.902, 9.451]], "Ti": [[4.818, 0.102, 2.483], [9.667, 10.618, 4.037], [3.34, 9.435, 6.708], [2.253, 2.531, 9.536]]}}, "structure_relaxed_by_dft": {"cubic_cell_side_angstrom": 11.235, "positions_angstrom": {"Na": [[7.586, 4.68, 4.93], [5.116, 2.447, 10.888]], "O": [[1.504, 1.363, 2.137], [9.699, 3.084, 8.767], [7.613, 8.083, 0.327], [10.542, 1.06, 7.274], [2.262, 8.709, 5.088], [10.634, 5.293, 2.026], [8.567, 1.311, 10.391], [3.815, 2.217, 5.09], [6.132, 4.011, 0.929], [8.02, 0.558, 7.897], [8.875, 0.013, 5.476], [5.499, 4.135, 6.371], [10.448, 3.469, 6.296], [3.479, 8.378, 1.495], [1.971, 8.506, 7.623], [1.377, 1.257, 4.697], [6.026, 0.759, 9.51], [6.323, 5.747, 10.131], [5.002, 8.677, 6.332], [3.582, 5.88, 5.829], [9.059, 7.171, 2.693], [10.012, 5.285, 4.508], [3.12, 3.875, 10.61], [10.105, 3.3, 0.194], [1.447, 5.919, 7.467], [3.499, 0.018, 3.618], [10.479, 0.662, 3.147], [3.634, 1.522, 9.229], [3.107, 3.719, 7.137], [4.273, 10.38, 8.139], [5.095, 1.692, 7.242], [6.631, 8.901, 4.35], [0.234, 5.505, 10.823], [7.758, 3.707, 10.248], [4.919, 6.223, 8.023], [8.725, 7.876, 9.005], [1.579, 1.586, 10.82], [5.972, 4.481, 3.579], [10.554, 7.504, 6.994], [0.967, 2.843, 8.286], [2.944, 11.123, 6.174], [5.677, 9.83, 2.015], [6.255, 6.537, 5.721], [1.247, 8.041, 0.328], [6.177, 8.207, 9.313], [0.289, 7.516, 9.281], [3.91, 1.085, 1.051], [8.368, 10.012, 2.812], [6.298, 0.353, 3.531], [10.888, 9.434, 4.632], [5.106, 6.246, 1.667], [10.042, 7.551, 0.295], [7.831, 10.141, 10.004], [0.398, 7.146, 3.715], [9.749, 9.858, 7.593], [2.143, 10.488, 0.559], [4.137, 7.091, 10.487], [11.136, 3.082, 3.678], [1.266, 3.756, 1.216], [1.298, 9.331, 2.677], [2.628, 5.951, 1.0], [7.891, 8.317, 6.552], [8.228, 5.623, 0.767], [1.349, 4.58, 5.242], [3.834, 3.894, 1.984]], "Si": [[0.797, 7.397, 7.772], [2.289, 0.828, 0.842], [11.118, 4.44, 0.76], [2.928, 0.846, 4.906], [7.611, 0.386, 9.453], [2.333, 5.033, 6.442], [10.751, 2.612, 7.646], [6.805, 10.024, 3.206], [0.999, 8.637, 4.118], [8.708, 7.14, 1.075], [0.523, 1.611, 3.374], [9.301, 0.06, 7.037], [7.102, 4.832, 11.174], [6.437, 8.18, 5.781], [2.727, 4.35, 0.9], [3.895, 6.956, 0.86], [9.226, 8.332, 7.511], [5.066, 5.725, 6.475], [0.176, 7.135, 10.807], [11.072, 4.093, 4.942], [2.022, 9.058, 1.278], [4.747, 0.623, 8.442], [5.285, 4.673, 2.216], [4.405, 2.911, 6.44], [10.346, 6.299, 3.248], [7.605, 8.559, 9.991], [9.101, 2.837, 10.235], [5.345, 6.829, 9.457]], "Ti": [[4.825, 0.158, 2.441], [9.655, 10.569, 3.992], [3.299, 9.395, 6.68], [2.274, 2.608, 9.537]]}}, "run_times": ["melt and quench on the learned potential PET-MAD-S 1.6 (with VASP's single points, to correct its pressure), 6 runs (99 atoms): 5,600 to 7,815 s each on 4 vCPUs (AMD EPYC).", "r²SCAN+rVV10 relaxation in VASP, 6 runs (99 atoms): 497 to 1,166 s each on 16 vCPUs (AMD EPYC, Intel Xeon).", "r²SCAN response to a field in VASP, 4 runs (99 atoms): 1,137 to 2,164 s each on 16 vCPUs (AMD EPYC, Intel Xeon).", "r²SCAN response to a field in VASP (again, by damped steps, as the Born charges had missed their sum rule), 2 runs (99 atoms): 1,230 to 1,497 s each on 16 vCPUs (Intel Xeon).", "r²SCAN+rVV10 force constants in VASP, 4 runs (99 atoms): 838 to 1,392 s each on 16 vCPUs (AMD EPYC, Intel Xeon).", "r²SCAN+rVV10 elastic constants in VASP, 6 runs (99 atoms): 1,364 to 3,191 s each on 16 vCPUs (AMD EPYC, Intel Xeon).", "HSE06 levels in VASP, 4 runs (99 atoms): 150 to 216 s each on 16 vCPUs (AMD EPYC).", "r²SCAN optical spectrum in VASP, 4 runs (99 atoms): 341 to 1,078 s each on 16 vCPUs (AMD EPYC, Intel Xeon)."]}